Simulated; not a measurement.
{"material": "amorphous SiO₂/largely crystalline HfO₂ with an oxide layer of 50% B and 50% Ca, at 10.9×10¹⁴ cations/cm²", "family": "thinner and thicker dipole layers between amorphous silica and largely crystalline hafnia", "design": {"dopant": "B", "codopant": "Ca", "share": 50, "cations": 12}, "added_cations_1e14_per_cm2": {"B": 5.44, "Ca": 5.44}, "method": "Learned potentials made this structure. NEP89 quenched the two films, and PET-MAD relaxed them, and then, with every mass set to 25 u, melted the middle of the stack at 5000 K, held it at 3200 K for 4.5 ps, cooled it to 1400 K in 9 ps and then to 100 K, and relaxed it. r²SCAN in our DFT code at 500 eV (PAW, Γ point, dipole correction) then relaxed it for up to 12 steps, towards 0.12 eV/Å. Atoms tagged 0 stayed where the potentials put them, and those tagged 2 moved as one body. The undoped stacks' and crystalline oxides' values were calculated beforehand in our DFT code, with the same PAW files. A threshold shift is the vacuum step of a blank, which is the same stack with a layer of HfO₂, less this stack's. The blank's layer has as many cations as this one. What HSE06 adds to the blank is taken from a blank with eight. No cell was tested for whether bonds still join the silica to the hafnia.", "check_against_measurements": {"summary": "At these doses this method failed its check, on La, Al and Y. With 4 cations their shifts from the blank were 0.165 V off (root mean square), where predicting no shift gives 0.166, and with 12 they were 0.37 V off, against 0.29. From the stack with no layer, which wasn't the check's zero, they were 0.05 and 0.20 V off. At both doses the three came out in the measured order, and differences between them were 0.04 and 0.31 V off, against 0.26 and 0.47 for predicting none. The measured values were interpolated or scaled from other doses. The other elements, and the gap, thickness and energy, are unchecked.", "properties": {}}, "limits": "There is no silicon channel, gate metal or fixed charge, and the layer was put at the interface by hand. The potentials have no explicit long-range electrostatics. PET-MAD's energies favour large dipoles more than r²SCAN's do, so it probably exaggerates differences between layers. The slab's free faces can set its gap. The melt's height is fixed by an assumed volume for each oxide, which the added thickness mostly repeats.", "zero_of_the_shifts": "The blank only adds HfO₂ to HfO₂, which should shift nothing, yet its vacuum step lies 0.41 ± 0.05 V from that of the stack with no layer, for an unknown cause. So the zero of these shifts is unsure by about that much, and those from the blank were mostly more negative than the measured ones.", "cells": 128, "threshold_shift_V": {"mean": -0.853, "standard_error": 0.074}, "added_thickness_angstrom": {"mean": 3.084, "standard_error": 0.026}, "slab_gap_r2SCAN_plus_HSE06_opening_eV": {"mean": 4.919, "standard_error": 0.061}, "energy_per_cation_from_crystalline_oxide_eV": {"mean": -0.407, "standard_error": 0.022}, "single_cells_shifts_V": [-1.67, -0.32, -0.73, 0.41, -0.1, -1.13, -1.26, -1.37, -2.01, -0.01, 0.2, -2.59, 0.58, -1.49, -2.46, -0.1, 0.17, -0.81, 0.47, -1.89, -1.43, -0.57, -0.19, 0.01, 0.52, -0.95, -0.98, 0.14, -1.74, -0.37, -1.53, -0.9, -1.05, -0.41, -1.09, -0.39, -1.64, -0.84, -0.05, -0.83, -1.27, -0.12, -0.79, -1.79, -1.69, -0.42, -2.14, -1.09, -0.25, -0.35, 0.52, -1.73, -0.29, -0.59, -0.12, -1.5, -0.25, -0.69, -0.41, -0.23, -1.49, -2.4, -0.92, -2.07, -0.35, 0.05, -2.07, -0.68, -0.79, -0.93, -0.58, -0.67, -2.68, -0.26, -0.55, -0.54, -0.63, -1.35, -0.9, -1.34, -1.29, -0.24, 0.52, -1.31, -0.71, -0.0, -1.54, -1.61, -1.11, -0.34, -1.84, -0.84, -0.08, -1.17, -0.09, -3.03, -0.33, -2.72, -1.42, -0.17, 0.96, -0.26, -0.52, -0.84, -0.83, -0.17, -1.91, 0.5, -2.56, 0.32, -0.02, -1.78, -2.24, -0.4, 0.11, 0.07, 0.25, -1.85, -2.26, -0.91, -0.58, -1.69, -0.58, -0.36, -0.95, -1.68, -1.45, -1.51], "report": "Means over 128 cells, each ± its standard error. Learned potentials melted, quenched and relaxed them, and r²SCAN relaxed their middles further.\nThreshold shift from the blank: −0.85 ± 0.07 V. Single cells scatter by 0.83 V, with quartiles of −1.49, −0.79 and −0.25 V.\nThat is a dipole of −0.21 ± 0.02 D for each added cation, counted positive where the hafnia's side is positive.\nFrom the stack with no layer, the shift would be −0.44 ± 0.08 V. At this dose that zero came nearer the measurements, on the three elements that were compared.\nFormal ionic charges on the same atoms, with no electronic screening, would give −1.31 ± 0.30 V from the blank.\nIn 4 of the cells, HSE06 at fixed atoms moves the shift by −0.03 ± 0.03 V. That isn't included.\nNo measured shift was compared for B.\nNo measured shift was compared for Ca.\nB: effective coordination number 2.9, with B–O bonds of 1.37 Å. Of its oxygens, 24% also bind Si and 50% Hf. Its depths have a standard deviation of 1.9 Å.\nCa: effective coordination number 4.9, with Ca–O bonds of 2.35 Å. Of its oxygens, 37% also bind Si and 52% Hf. Its depths have a standard deviation of 2.0 Å.\nAgainst the stack with no layer, Si–O–Si bridges change by −0.7 ± 0.2 a cell, and oxygens on just one Si by +1.5 ± 0.4. Against the blank, whose HfO₂ itself opens about two bridges, they change by +1.7 ± 0.2 and −3.3 ± 0.4.\nThickness added to the stack with no layer: +3.08 ± 0.03 Å. The melt was held 3.09 Å taller, by an assumed 28.4 Å³ for each added cation with its oxygen, so this thickness mostly repeats an input.\nGap of the whole slab: 4.92 ± 0.06 eV, against 5.10 in the blank. It is r²SCAN's mean of 3.90 eV, plus the 1.02 eV that HSE06 adds in 4 of the cells.\nIn r²SCAN the highest filled state lies 94% on O, with 24% in the two unmelted outer layers. In r²SCAN the lowest empty state lies 49% on O, 41% on Hf, 8% on Si, with 72% in the two unmelted outer layers. A state's shares are as our DFT code divides it among the atoms, and another division would give other shares.\nEnergy to take in a cation from B₂O₃ (space group 152, relaxed in r²SCAN in VASP) and CaO (space group 225, relaxed in r²SCAN in VASP): −0.41 ± 0.02 eV. It includes what the fast quench leaves in the glass.\nThe blank's layer has as many cations as this one. What HSE06 adds to the blank is taken from a blank with eight. No cell was tested for whether bonds still join the silica to the hafnia.\nr²SCAN's root mean square force on the melted atoms was 0.22 eV/Å before it relaxed them. The largest force left in a cell has a median of 0.11 eV/Å, and is at most 5.90.", "run_times": ["melt and quench of 2 cells with the learned potential PET-MAD, 64 runs (171 atoms): 2,069 to 6,524 s each on 4 vCPUs (AMD EPYC, Intel Xeon).", "r²SCAN relaxation in our DFT code, 128 runs (171 atoms): 123 to 849 s each on 16 vCPUs (AMD EPYC, Intel Xeon).", "HSE06 single point in our DFT code, 4 runs (171 atoms): 473 to 707 s each on 16 vCPUs (AMD EPYC)."]}